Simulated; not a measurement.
{"formula": "Sr2Ag5Ga5", "space_group": "Pmmm", "property": "orbital make-up of the electronic states", "method": {"name": "r²SCAN, with Löwdin's projections of the states", "program": "our DFT code", "known_error": "In our tests on 61 crystals, our DFT code and VASP agreed within 0.05 eV on a centre and 1 point on a share nine times in ten, but another choice of orbitals often changes a share by 10 to 60% of itself, and typically moves a centre by 0.1 eV, or by 0.3 for an early metal's d and 0.7 for a metal's p."}, "notes": ["Our DFT code projects the states on free atoms' orbitals, made orthogonal by Löwdin's method, and our own script averages over energy, so counts and shares are approximate.", "A shell's centre is the mean energy of the middle 80% of its filled states, over all its element's atoms, and its marks are the means around their 10% and 90% points. Its count includes its share of the bonds, so a formally empty shell has one too.", "Energies are from the Fermi level, and states are counted down to −12 eV, or −17 for Ga 4s and Ga 4p. A shell may have gaps between its marks, so its centre is a mean and needn't be a level. Weight in a distant band can pull a mark far out, and the centre too.", "Densities of states are of both spins, and are converged to about 5%, except beside narrow peaks and in dips. Those at the Fermi level are averaged over about 0.1 eV, so beside a steep edge they take in its tail.", "The rest of the states lies in shells that aren't named, such as most elements' outer s, or in no orbital, as between the atoms. Most metals' empty p shells aren't projected on, so their neighbours' counts and shares take in part of that weight.", "The empty d shell of Sr is projected on for the shares, and not for the counts.", "The d shell of Sr is wide enough to take in part of the neighbours' states, so its weight at the Fermi level can be too high."], "structure": {"cell": {"a": 4.477, "b": 5.525, "c": 9.847}, "sites": [["Sr", "1a", 0, 0, 0], ["Sr", "1g", 0, 0.5, 0.5], ["Ag", "1d", 0.5, 0, 0.5], ["Ag", "2q", 0, 0, 0.3206], ["Ag", "2r", 0, 0.5, 0.1656], ["Ga", "1f", 0.5, 0.5, 0], ["Ga", "4v", 0.5, 0.2522, 0.2527]], "relaxed_in": "r²SCAN", "starting_structure": "a calculated one from the Alexandria database"}, "values": {"filled_shells": {"Ag 4d": {"electrons_per_atom": 9.8, "centre_eV": -5.31, "lower_mark_eV": -6.2, "upper_mark_eV": -4.3}, "Ga 4s": {"electrons_per_atom": 1.3, "centre_eV": -6.42, "lower_mark_eV": -9.3, "upper_mark_eV": -1.8}, "Ga 4p": {"electrons_per_atom": 2.6, "centre_eV": -2.98, "lower_mark_eV": -7.3, "upper_mark_eV": -0.5}}, "states_at_the_fermi_level_per_eV_per_atom": 0.35, "mean_states_per_eV_per_atom_in_ranges_from_the_fermi_level": {"−1.5 to 0 eV": 0.39, "−0.3 to 0 eV": 0.4, "0 to 0.3 eV": 0.31, "0 to 1.5 eV": 0.29}, "shares_at_the_fermi_level_percent": {"Ga 4p": 48, "Sr 4d": 23, "Ga 4s": 7, "Ag 4d": 6, "the rest": 16}, "states_at_the_fermi_level_per_eV_per_atom_of_its_element": {"Sr 4d": 0.48, "Ag 4d": 0.054, "Ga 4s": 0.057, "Ga 4p": 0.4}}, "ground_state": {"method": "r²SCAN", "program": "our DFT code", "energy_above_hull_meV_per_atom": 51, "magnetic_order": "none"}, "notes_on_the_results": {"notes": ["Within 1.5 eV of the Fermi level the density of states, per eV and atom and averaged over about 0.1 eV, is highest (0.44) at the lower end of that range. Within 1.5 eV of the Fermi level it is lowest (0.27) at +0.45 eV."]}, "run_times": {"this_property": ["Our DFT code, r²SCAN single point with density of states, 2 runs (12 atoms, 224 k-points, 1,260-point k-mesh for the density of states): 31 to 39 s each on 16 vCPUs (AMD EPYC).", "Of these, the runs added for the analysis of the shells (methods run: r²SCAN) used 8.3 vCPU-minutes.", "Of these, the runs added for the analysis of the Fermi level (methods run: r²SCAN) used 10 vCPU-minutes.", "A calculation may also rest on runs that weren't added for it."]}}